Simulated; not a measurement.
{"formula": "AcCl3", "space_group": "P6_3/m", "property": "point defect", "of": {"defect": "La on Ac's site"}, "method": {"name": "HSE06 supercell at one k-point, with the atoms held where r²SCAN+rVV10 left them after a search in PBEsol, and corrected for its size", "program": "VASP 6.6.1, with our DFT code for the band gap and the permittivities, and pydefect 0.10.1 for the correction", "known_error": "This sort of defect wasn't checked systematically, but donors' levels deeper than 0.1 eV were 0.3 eV from measured ones on average, and anion vacancies' 0.5 eV."}, "notes": ["Charges from +2 to −2 were calculated, in a supercell of 48 atoms whose images lie 11.9 Å apart. There, at one mean-value k-point, away from Γ, VASP relaxed 18 defect structures with PBEsol, and then, with r²SCAN+rVV10, the best at each charge that the defect held. A relaxation stops, often at its first step in the second functional, once it is predicted to gain under 4 meV more in the first or 8 meV in the second, and that gain is counted. One that runs out of steps may have up to 50 meV left. The size correction (after Kumagai and Oba) uses a static permittivity of 7.0 to 9.3 by axis.", "An electron that might trap itself beside it wasn't sought.", "The remaining notes are on the crystal's structure and ground state.", "The gap of a halide in r²SCAN+rVV10 is typically 25 to 35% too narrow, by our tests."], "caution": "Some of these results are doubtful; see the notes after them.", "values": {"stable_charges": null, "transition_levels": null}, "structure": {"cell": {"a": 7.615, "c": 4.553}, "sites": [["Ac", "2c", "1/3", "2/3", 0.25], ["Cl", "6h", 0.3861, 0.0867, 0.25]], "relaxed_in": "r²SCAN+rVV10", "starting_structure": "a measured one from the Crystallography Open Database"}, "ground_state": {"method": "r²SCAN+rVV10", "program": "our DFT code", "energy_above_hull_meV_per_atom": 0, "magnetic_order": "none"}, "notes_on_the_results": {"notes": ["VASP then ran HSE06 on three of the defect's structures and on the perfect cell, with the atoms held. Those are the states that were stable in r²SCAN or might become so, with any other spin that lay lowest in PBEsol but that neither of the two could hold, and the hybrid hasn't tested any other charge. The valence-band top is the perfect cell's highest level, moved by r²SCAN's step from its k-point to the true top, and the gap of 6.4 eV is HSE06's by our DFT code. These values leave out spin–orbit coupling, which narrows the ground state's gap by 0.05 eV.", "Its levels in HSE06 aren't settled, since the study in r²SCAN, with self-interaction taken out, traps a hole on it, and the hybrid binds it less than that study does, and by under 0.6 eV if at all, on a structure from that study.", "Counting from the valence-band top, the study from r²SCAN+rVV10's energies, in the same gap, has (+1/0) at 0.87 eV; (0/−1) at 6.23 eV. That study's energy at a charge of +1 isn't plain r²SCAN's, whose self-interaction tends to spread a carrier. The trapped hole's energy is taken from its orbital, as calculated in the same structure without that carrier. Not all of that study's levels are settled.", "These further numbers aren't settled. By HSE06's own states, at +1, 0 and −1, (+1/0) lies 0.13 eV above the valence-band top.", "The remaining notes are on the crystal's structure and ground state.", "Learned potentials relaxed some other structures of this formula and put them higher, and DFT didn't calculate them, so one may still be lower."]}, "run_times": {"this_property": ["Our DFT code, r²SCAN single point, 2 runs (8 atoms): 4 s (45 k-points) and 9 s (200 k-points) on 4 vCPUs (AMD EPYC).", "Our DFT code, r²SCAN single point with band energies, 3 runs (8 atoms): from 4 s (45 k-points, bands at 11 k-points) to 10 s (112 k-points, bands at 4 k-points) on 4 vCPUs (AMD EPYC), summing to 23 s.", "Our DFT code, HSE06 single point with band energies (8 atoms, 36 k-points, bands at 1 k-point): 40 s on 16 vCPUs (AMD EPYC).", "Our DFT code, r²SCAN DFPT Γ-point phonons, permittivity and Born charges with their ground state (8 atoms, 45 k-points, 96-point k-mesh for the field's response in a reduced basis, 640-point k-mesh for the sum of the electric susceptibility): 2.0 min on 16 vCPUs (AMD EPYC).", "pydefect, finite-size charge corrections, 25 runs: 2 to 3 s each on 4 vCPUs (Intel Xeon), summing to 54 s.", "Its runs, timed or not, include those on the perfect crystal, and the semilocal search for the defect's structures."]}}